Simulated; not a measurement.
{"fragment": "cyclo[C(CH2CH3)(SiI3)CHCHCHCH]", "formula": "SiC7H9I3", "face": "NiSi₂(111)", "about": "Part of a network of reactions for the thermal atomic layer deposition of NiSi2 on itself. The slab was cut from the crystal at rev-vdW-DF2's lattice (a = 5.437 Å), and is 10.9 Å thick, with its lowest 50% of atoms held and Si outermost. In rev-vdW-DF2 it had the lowest surface energy of 18 endings of 9 low-index faces that aren't polar, each in its smallest cell, at chemical potentials midway between those of the film's equilibria with its two neighbouring solids. In rev-vdW-DF2's tests of this slab with Cl, CO and an adatom, a finer k-mesh than the energies' moved an energy of adsorption by up to 0.02 eV (2.5%), a wider cell (where the site was the same) by 0.009 eV (1.1%), and more held layers by 0.01 eV (1.2%), where the percentages are of those energies' mean size.", "method": "Plane-wave PAW DFT. rev-vdW-DF2 made the structures and vibrations, from starts that learned potentials proposed, and r²SCAN+rVV10, optB88-vdW and RPBE are single points on those structures. optB88-vdW is close kin to rev-vdW-DF2, so their agreement shows little, and RPBE has no dispersion, so it binds large fragments too weakly. A star marks what is adsorbed. Each fragment is alone in its cell on a clean face, where a film that grows is crowded and rough. Energies are electronic, with no zero-point energy unless they say so. The slab is Ni48Si96, with its lowest 72 atoms held, in a cell of 1.54 nm² by 30 Å, with a dipole correction. Its k-mesh is 2×2 shifted for structures and 2×2 shifted for energies, which are extrapolated from a Gaussian smearing of 0.2 eV. Each energy had a search for lower electronic states. rev-vdW-DF2's also tested for a magnet, and the other methods have spin only where it found one. Free molecules and solids were relaxed in rev-vdW-DF2 too, in cells and meshes of their own, and each method has one cutoff for them and the slab. Atoms count as bonded within 1.22 times the sum of their covalent radii plus 0.1 Å, and hollows of different stacking aren't told apart. Wavenumbers are with the slab held still, so by the reduced mass the stretch of a bond to one of its atoms is too low, by up to about half where that atom is much the lighter.", "search": "The learned potential PET-MAD relaxed 112 starts, which were made by bringing the free molecule down onto the face, so a form that lies behind a barrier isn't among them. It then tried 96 changes to the lowest. Another learned potential relaxed 144 more starts. DFT relaxed 2 of the proposed structures.", "known_errors": ["Against 9 binding energies of H, O and small molecules on Ru, Rh and Ir, derived from measurements, the mean absolute error was 0.33 eV (29% of the mean size) in rev-vdW-DF2, 0.49 (43%) in r²SCAN+rVV10, 0.33 (29%) in optB88-vdW and 0.29 (25%) in RPBE. In rev-vdW-DF2, all of them were too strong. RPBE's error is mostly that of NH₃ and two alkanes, which it binds too weakly or not at all. In rev-vdW-DF2, 7 differences between them of over 0.2 eV (0.61 on average) were 25% off, and 100% had the right sign. So rev-vdW-DF2 missed our pass mark (0.2 eV and 25%, with differences under 50% off and 85% right in sign). Trends between faces are barely tested. No measured case had a halogen, a precursor or a large ligand, or was on Mo or a compound.", "A random 75 early fragments were searched again, about three times as hard and from another seed. In rev-vdW-DF2 that found a state over 0.1 eV lower (3% of a mean formation energy) in 6 of them, by at most 0.8 eV. The larger ones among them had had about 50 to 65 starts on PET-MAD, where later ones have 112."], "adsorption_energy_eV": {"reaction": "cyclo[C(CH2CH3)(SiI3)CHCHCHCH](g) → cyclo[C(CH2CH3)(SiI3)CHCHCHCH]*", "rev-vdW-DF2": -1.09, "r²SCAN+rVV10": -1.21, "optB88-vdW": -1.23, "RPBE": 0.49, "range": "1.72 eV, 171% of their mean size (0.14 eV without RPBE)", "signs": "differ, but only by RPBE's"}, "formation_energy_eV": {"reaction": "7 CH4(g) + SiH4(g) + 3 HI(g) → cyclo[C(CH2CH3)(SiI3)CHCHCHCH]* + 13 H2(g)", "rev-vdW-DF2": 3.92, "r²SCAN+rVV10": 4.66, "optB88-vdW": 3.66, "RPBE": 7.06, "range": "3.40 eV, 70% of their mean size (1.00 eV without RPBE)", "signs": "agree"}, "desorption": {"about": "Whole, by detailed balance with an ideal gas, assuming that every collision sticks with no barrier, on 15 sites a nm². It may react sooner. The adsorbate's atoms vibrate harmonically on a rigid slab, with imaginary modes and those under 50 cm⁻¹ raised to that, which understates the entropy of what is loosely bound.", "°C": [200, 300, 400], "rev-vdW-DF2_zero_point_change_on_adsorbing_eV": 0.01, "free_energy_of_adsorption_at_10_Pa_eV": {"rev-vdW-DF2": [0.5, 0.83, 1.15], "r²SCAN+rVV10": [0.38, 0.71, 1.03], "optB88-vdW": [0.36, 0.69, 1.01]}, "log10_rate_constant_per_s": {"rev-vdW-DF2": [8.9, 10.8, 12.1], "r²SCAN+rVV10": [7.6, 9.7, 11.2], "optB88-vdW": [7.4, 9.6, 11.1], "range": [1.5, 1.2, 1.0]}, "unbound_at_this_structure_or_too_weakly_bound_for_a_rate_in": ["RPBE"]}, "in_rev-vdW-DF2": {"bonded": "C to 1 Si (×2)", "bonds_to_the_slab_Å": {"C17–Si(s)": [1.98], "C19–Si(s)": [2.0]}, "own_bonds_Å": {"C1–C5": 1.52, "C5–C8": 1.54, "C8–Si9": 1.94, "Si9–I10": 2.49, "Si9–I11": 2.47, "Si9–I12": 2.48, "C8–C13": 1.5, "C13–C15": 1.34, "C15–C17": 1.49, "C8–C19": 1.57, "C17–C19": 1.58}, "bader_charge_e": -1.1, "bader_charges_e": {"C1": 0.02, "C5": 0.03, "C8": -0.58, "Si9": 1.85, "I10": -0.43, "I11": -0.45, "I12": -0.44, "C13": -0.05, "C15": -0.03, "C17": -0.55, "C19": -0.56}, "work_function_eV": {"clean": 4.74, "with_it": 4.67}, "largest_move_of_a_slab_atom_Å": 0.25, "wavenumbers_cm-1": "12 14 15 38 47 50 56 80 82 103 120 139 174 202 209 223 289 297 365 387 391 440 460 573 624 715 742 751 786 829 845 923 943 981 1006 1038 1066 1073 1097 1114 1134 1189 1231 1271 1306 1329 1368 1406 1443 1446 1588 2858 2879 2902 2943 2950 3000 3026 3081 3110", "poses_and_their_eV_above_it_on_the_structures_mesh": [["C to 1 Si (×2)", 0.0], ["C to 1 Si (×2)", 0.08]], "structure_Å": "C1 0.00 0.00 3.74; H2 0.56 -0.88 4.10; H3 -0.44 0.51 4.61; H4 0.73 0.69 3.29; C5 -1.05 -0.38 2.70; H6 -0.52 -0.78 1.81; H7 -1.56 0.53 2.35; C8 -2.09 -1.45 3.06; Si9 -3.35 -0.80 4.38; I10 -4.24 1.36 3.52; I11 -2.45 -0.51 6.67; I12 -5.26 -2.36 4.60; C13 -1.48 -2.74 3.52; H14 -0.76 -2.78 4.34; C15 -1.94 -3.81 2.85; H16 -1.63 -4.84 3.04; C17 -2.96 -3.46 1.82; H18 -3.95 -3.85 2.12; C19 -3.01 -1.88 1.85; H20 -4.06 -1.58 2.02; Si(s) -2.73 -4.36 0.07; Si(s) -2.72 -0.94 0.11"}, "run_times": ["a search for a fragment's poses with the learned potential PET-MAD (164 atoms): 1,626 s on 16 vCPUs (AMD EPYC).", "relaxations with a learned potential, and not DFT (164 atoms): 35 s on one shared H100.", "rev-vdW-DF2 relaxation of a slab, 3 runs (144 to 164 atoms): 56 to 410 s each on 16 vCPUs (AMD EPYC, Intel Xeon).", "rev-vdW-DF2 single point on a slab, with a search for lower electronic states, 3 runs (144 to 164 atoms): 43 to 505 s each on 16 vCPUs (AMD EPYC).", "r²SCAN+rVV10 single point on a slab, with a search for lower electronic states, 2 runs (144 to 164 atoms): 229 to 399 s each on 16 vCPUs (AMD EPYC, Intel Xeon).", "optB88-vdW single point on a slab, with a search for lower electronic states, 2 runs (144 to 164 atoms): 49 to 86 s each on 16 vCPUs (AMD EPYC).", "RPBE single point on a slab, with a search for lower electronic states, 2 runs (144 to 164 atoms): 35 to 140 s each on 16 vCPUs (AMD EPYC, Intel Xeon).", "rev-vdW-DF2 force constants of an adsorbate by finite differences in the DFT code, 4 runs (164 atoms): 895 to 1,936 s each on 16 vCPUs (AMD EPYC, Intel Xeon)."]}